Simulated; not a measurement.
{"formula": "Ca2RuO4", "space_group": "I4/mmm", "property": "orbital make-up of the electronic states", "method": {"name": "r²SCAN, with Löwdin's projections of the states", "program": "our DFT code", "known_error": "In our tests on 61 crystals, our DFT code and VASP agreed within 0.05 eV on a centre and 1 point on a share nine times in ten, but another choice of orbitals often changes a share by 10 to 60% of itself, and typically moves a centre by 0.1 eV, or by 0.3 for an early metal's d and 0.7 for a metal's p."}, "notes": ["Our DFT code projects the states on free atoms' orbitals, made orthogonal by Löwdin's method, and our own script averages over energy, so counts and shares are approximate.", "A shell's centre is the mean energy of the middle 80% of its filled states, over all its element's atoms, and its marks are the means around their 10% and 90% points. Its count includes its share of the bonds, so a formally empty shell has one too.", "What a shell has below the lowest energy that is counted, as in the 2s bands of N, O and F, is left out, so its count can be short.", "Energies are from the Fermi level, and states are counted down to −12 eV. A shell may have gaps between its marks, so its centre is a mean and needn't be a level. Weight in a distant band can pull a mark far out, and the centre too.", "Densities of states are of both spins, and are converged to about 5%, except beside narrow peaks and in dips. Those at the Fermi level are averaged over about 0.1 eV, so beside a steep edge they take in its tail.", "The rest of the states lies in shells that aren't named, such as most elements' outer s, or in no orbital, as between the atoms. Most metals' empty p shells aren't projected on, so their neighbours' counts and shares take in part of that weight.", "The empty d shell of Ca is projected on for the shares, and not for the counts.", "The d shell of Ca is wide enough to take in part of the neighbours' states, so its weight at the Fermi level can be too high.", "The remaining notes are on the crystal's structure and ground state.", "Without a U, r²SCAN can turn an insulating oxide or halide with moments into a metal.", "r²SCAN can give a metal moments that are too large, or that the real one lacks, and can choose the wrong order."], "caution": "The crystal's structure or ground state is in some doubt; see the notes after the results.", "values": {"filled_shells": {"Ru 4d": {"electrons_per_atom": 5.9, "centre_eV": -4.24, "lower_mark_eV": -7.8, "upper_mark_eV": -0.4}, "O 2p": {"electrons_per_atom": 5.1, "centre_eV": -4.14, "lower_mark_eV": -7.1, "upper_mark_eV": -2.0}}, "states_at_the_fermi_level_per_eV_per_atom": 0.24, "mean_states_per_eV_per_atom_in_ranges_from_the_fermi_level": {"−1.5 to 0 eV": 0.34, "−0.3 to 0 eV": 0.31, "0 to 0.3 eV": 0.18, "0 to 1.5 eV": 0.21}, "shares_at_the_fermi_level_percent": {"Ru 4d": 64, "O 2p": 30, "Ca 3d": 3, "the rest": 3}, "states_at_the_fermi_level_per_eV_per_atom_of_its_element": {"Ca 3d": 0.028, "Ru 4d": 1.06, "O 2p": 0.12}}, "structure": {"cell": {"a": 3.832, "c": 12}, "sites": [["Ca", "4e", 0, 0, 0.3527], ["Ru", "2a", 0, 0, 0], ["O", "4c", 0, 0.5, 0], ["O", "4e", 0, 0, 0.1688]], "relaxed_in": "r²SCAN", "starting_structure": "a calculated one from the Open Quantum Materials Database"}, "ground_state": {"method": "r²SCAN", "program": "our DFT code", "energy_above_hull_meV_per_atom": 75, "magnetic_order": "ferromagnetic", "kind_of_order_is_decided_in_this_method": false}, "notes_on_the_results": {"notes": ["Within 1.5 eV of the Fermi level the density of states, per eV and atom and averaged over about 0.1 eV, is highest (0.45) at −1.30 eV. It stays above half of that from −1.48 to +0.03 eV. Within 1.5 eV of the Fermi level it is lowest (0.14) at +1.35 eV.", "The remaining notes are on the crystal's structure and ground state.", "Another structure of this formula, a measured one (COD 1526044) in space group Pbca, lies 55 meV per atom below the crystal.", "The magnetic order is undecided, since the lowest states are too close to rank with confidence.", "The Ru ions lie on a symmetry axis and, by a rough count from the net moment, may have their d level partly filled, and no run started from a Jahn–Teller distortion that alternates from ion to ion. So r²SCAN could have missed a gap that needs such a distortion, or an order of the orbitals or charges.", "The ground state leaves out spin–orbit coupling, which is strong on Ru, and can change or remove the moments, and with them the order and any gap."]}, "run_times": {"this_property": ["Our DFT code, r²SCAN single point with density of states, 2 runs (7 atoms, 10×10×10 k-mesh, 18×18×18 k-mesh for the density of states, spin-polarised): 28 to 34 s each on 16 vCPUs (AMD EPYC).", "Of these, the runs added for the analysis of the shells (methods run: r²SCAN) used 9.1 vCPU-minutes.", "Of these, the runs added for the analysis of the Fermi level (methods run: r²SCAN) used 7.5 vCPU-minutes.", "A calculation may also rest on runs that weren't added for it."]}}